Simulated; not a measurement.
{"formula": "SrAuGe", "space_group": "P-6m2", "property": "relaxed structure and formation energy", "method": {"name": "r²SCAN", "program": "our DFT code", "known_error": "On alloys and other crystals with few anions or none in our tests, it missed measured formation enthalpies by 0.05 eV per atom and volumes by 1.5% on average. Its competing phases and elements may have used one too. Put on one zero, their energies agreed within 0.13 meV per atom in nine of ten, but about one magnetic run in fifty ended in another state."}, "notes": ["A learned potential took the relaxation's first steps, and DFT finished it. No distortion of lower symmetry was looked for, except any that an order of spins or orbitals brings, so the crystal may be unstable against one.", "The values with spin–orbit coupling rest on a further run, with no atom moved. All the others leave it out. In our tests on six compounds, our DFT code and VASP differed by 0.01 eV per atom on average in the coupling's effect on the formation energy.", "The hull is built from a list of measured and predicted phases of these elements, in the same method. Most of those were relaxed by a learned potential and then loosely by DFT, which in a few left the potential's cell as it was.", "In our tests the cohesive energies of 22 transition metals missed by 0.4 eV per atom on average, and a compound carries its elements' errors in proportion.", "The states at the Fermi level are averaged over about 0.1 eV.", "The formation energy is relative to fcc Sr (ferromagnetic in r²SCAN, unlike the real metal; the moments lower that metal by about 8 meV per Sr atom), fcc Au and diamond Ge."], "structure": {"cell": {"a": 4.433, "c": 4.458}, "sites": [["Sr", "1a", 0, 0, 0], ["Au", "1d", "1/3", "2/3", 0.5], ["Ge", "1f", "2/3", "1/3", 0.5]], "relaxed_in": "r²SCAN", "before_relaxation": {"source": "a calculated one, made by putting other elements into a structure from the Materials Project or the Crystallography Open Database and relaxing it with the learned potential PET-OMat", "space_group": "P-6m2", "cell": {"a": 4.47, "c": 4.454}, "sites": [["Sr", "1a", 0, 0, 0], ["Au", "1d", "1/3", "2/3", 0.5], ["Ge", "1f", "2/3", "1/3", 0.5]]}}, "values": {"formation_energy_eV_per_atom": -0.747, "energy_above_hull_meV_per_atom": 5, "cohesive_energy_eV_per_atom": 3.78, "band_gap_eV": 0.0, "states_at_fermi_level_per_eV_per_atom": 0.48, "unenhanced_sommerfeld_coefficient_mJ_per_K2_per_mol_of_atoms": 1.12, "density_g_per_cm3": 7.82, "volume_Å3_per_atom": 25.29, "magnetic_order": "none", "formation_energy_with_spin_orbit_eV_per_atom": -0.764, "band_gap_with_spin_orbit_eV": 0.0, "states_at_fermi_level_with_spin_orbit_per_eV_per_atom": 0.46, "dimensions_of_bonding": 3, "is_polar": false, "nearest_neighbours_Å": {"Au–Ge": 2.56, "Sr–Au": 3.39}, "neighbours": {"Sr": "6 Au at 3.39 Å and 6 Ge at 3.39 Å", "Au": "3 Ge at 2.56 Å and 6 Sr at 3.39 Å", "Ge": "3 Au at 2.56 Å and 6 Sr at 3.39 Å"}, "lowest_mixture_of_other_formulas": [{"formula": "Sr4Au5Ge3", "space_group": "Cm", "share_of_atoms": 0.667, "formation_energy_eV_per_atom": -0.758, "structure_is_by_analogy": true}, {"formula": "Sr2AuGe3", "space_group": "Fmmm", "share_of_atoms": 0.333, "formation_energy_eV_per_atom": -0.722, "structure_is_from": "OQMD"}], "energy_above_that_mixture_meV_per_atom": -1}, "notes_on_the_results": {"notes": ["The crystal lies 5 meV per atom above another structure of this formula, one from our own calculations in space group Imm2. That structure has a formation energy of −0.752 eV per atom and 23.4 Å³ per atom, and is listed with 6 atoms in its primitive cell. On its own mesh of k-points, that structure's gap is zero in r²SCAN.", "The relaxed crystal is itself among the listed phases, one from Alexandria.", "No lower state came from starting with parallel or opposed spins."]}, "run_times": {"relaxation_and_ground_state": ["The learned potential PET-MAD, first guess at the structure, which DFT may not use (3 atoms): 11 s on 4 vCPUs (AMD EPYC).", "Our DFT code, r²SCAN single point, 8 runs: from 7 s (3 atoms, 8×8×8 k-mesh, light settings) to 31 s (6 atoms, 256 k-points, spin-polarised, light settings) on 4 vCPUs (AMD EPYC), summing to 1.8 min.", "Our DFT code, r²SCAN relaxation (3 atoms, 9×9×9 k-mesh, 5 steps): 12 s on 4 vCPUs (AMD EPYC).", "Our DFT code, r²SCAN relaxation (3 atoms, 15×15×15 k-mesh, 7 steps): 16 s on 16 vCPUs (AMD EPYC).", "Our DFT code, r²SCAN single point with band energies (3 atoms, 9×9×9 k-mesh, bands at 236 k-points): 11 s on 4 vCPUs (AMD EPYC).", "Our DFT code, r²SCAN single point with density of states (3 atoms, 13×13×13 k-mesh): 17 s on 4 vCPUs (AMD EPYC).", "Our DFT code, r²SCAN+SOC single point with density of states (3 atoms, 13×13×13 k-mesh): 15 s on 16 vCPUs (AMD EPYC).", "Together these used 19 vCPU-minutes."]}}